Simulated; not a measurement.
{"formula": "C14H8Mn2N12W", "space_group": "P-1", "property": "magnetocrystalline anisotropy and orbital moments", "method": {"name": "r²SCAN with spin–orbit coupling, in the projected form, by second variation, without the spins' canting", "program": "dft", "known_error": "On insulators with first-row d³ or high-spin d⁵ ions in our tests, it missed the measured anisotropy by up to 0.35 meV per magnetic atom. On eight of those in the DFT code, second variation missed by up to 0.13 meV, which was half of that crystal's measured value, and gave the wrong sign for one with a tiny anisotropy. r²SCAN has no unique form for spins that can tilt. On 60 random magnets with small cells, in the DFT code but with older PAW data and coarser k-meshes, the spin–orbit part in its multicollinear form, which we trust less, differed from the projected form's by a median of 21%, and had the other sign for 6."}, "notes": ["These values belong to the calculated collinear order, which may well not be the real one, and another order would have others.", "With so heavy an element, second variation can be a third off a self-consistent result.", "The anisotropy is for 0 K, and includes the dipolar energy.", "The remaining notes are on the crystal's structure and ground state.", "Without a U, the gap in r²SCAN+rVV10 of a compound with moments on an open d shell can be several times too narrow.", "r²SCAN+rVV10 can choose the wrong magnetic order, or give one to a crystal that really has none."], "caution": "Some of these results are doubtful; see the notes after them.", "values": {"anisotropy_constant_MJ_per_m3": 0.034, "anisotropy_energy_meV_per_magnetic_atom": 0.051, "easy_axis": "[−0.07 0.48 1]", "hard_axis": "[1 −0.21 0.45]", "direction_is_clear_of_the_known_error": false}, "structure": {"cell": {"a": 9.721, "b": 9.786, "c": 10.752, "alpha": 95.15, "beta": 104.42, "gamma": 102.39}, "sites": [["Mn", "2i", 0.1142, 0.2339, 0.4719], ["Mn", "2i", 0.347, 0.7161, 0.1969], ["W", "2i", 0.4263, 0.7346, 0.7127], ["C", "2i", 0.0128, 0.6204, 0.1958], ["C", "2i", 0.0317, 0.6819, 0.0111], ["C", "2i", 0.0587, 0.9697, 0.2492], ["C", "2i", 0.0708, 0.9334, 0.3707], ["C", "2i", 0.1265, 0.3987, 0.8813], ["C", "2i", 0.1604, 0.1207, 0.7312], ["C", "2i", 0.2102, 0.7725, 0.6766], ["C", "2i", 0.2738, 0.5369, 0.6325], ["C", "2i", 0.3723, 0.7267, 0.8944], ["C", "2i", 0.3765, 0.1665, 0.1362], ["C", "2i", 0.3565, 0.7326, 0.5063], ["C", "2i", 0.3984, 0.2506, 0.3732], ["C", "2i", 0.4789, 0.4373, 0.2315], ["C", "2i", 0.4694, 0.9603, 0.7233], ["N", "2i", 0.0676, 0.1232, 0.6182], ["N", "2i", 0.0877, 0.0649, 0.8126], ["N", "2i", 0.0896, 0.7816, 0.6485], ["N", "2i", 0.111, 0.6705, 0.1275], ["N", "2i", 0.1119, 0.3592, 0.9974], ["N", "2i", 0.1865, 0.4327, 0.582], ["N", "2i", 0.2663, 0.1093, 0.0611], ["N", "2i", 0.2969, 0.2395, 0.4137], ["N", "2i", 0.3524, 0.7259, 0.9966], ["N", "2i", 0.3228, 0.7253, 0.3939], ["N", "2i", 0.4262, 0.531, 0.2054], ["N", "2i", 0.4964, 0.9166, 0.2615], ["H", "2i", 0.049, 0.6026, 0.2948], ["H", "2i", 0.0745, 0.7172, 0.933], ["H", "2i", 0.1399, 0.0143, 0.2022], ["H", "2i", 0.1389, 0.0604, 0.9079], ["H", "2i", 0.1682, 0.9389, 0.4474], ["H", "2i", 0.1956, 0.3598, 0.0752], ["H", "2i", 0.2321, 0.4369, 0.8653], ["H", "2i", 0.2782, 0.1555, 0.7555]], "relaxed_in": "r²SCAN+rVV10", "starting_structure": "a measured one from the Crystallography Open Database"}, "ground_state": {"method": "r²SCAN+rVV10", "program": "dft", "energy_above_hull_meV_per_atom": 292, "magnetic_order": "antiferromagnetic"}, "notes_on_the_results": {"notes": ["In the calculated order, spins are opposed in all of the Mn1–Mn1 pairs at 4.80 Å and in all of the Mn1–Mn2 pairs at 5.45 Å. An element's sites are numbered as they come in the structure. The real crystal's pattern can be another.", "Spin–orbit coupling is added to the collinear state by second variation. In r²SCAN the spin moments within atomic spheres are Mn1 ±3.92, Mn2 ±4.09 μB. Without spin–orbit coupling, and on a rough k-mesh, the gap is about 2.2 eV.", "The easiest direction comes out as [−0.07 0.48 1]. Spins along [0.56 1 −0.13] cost 0.051 meV per magnetic atom more, and along [1 −0.21 0.45], the hardest, 0.117. The barrier between the first two is K = 0.0339 MJ/m³. In our tests on insulators semilocal functionals have missed by as much as this K, so which direction is easiest is in some doubt.", "In meV per magnetic atom, the energy along [0.56 1 −0.13] less that along [−0.07 0.48 1] is made of +0.051 from spin–orbit coupling in second variation and +0.000 from the dipolar fields between the atoms (without a sample's shape). Half the change in each element's spin–orbit energy is Mn +0.045, W +0.006, C +0.000, N +0.000, H +0.000. That splits what two elements cause together equally between them, and would add up to the first part if second order were exact.", "Orbital moments projected on orthogonalised (Löwdin) atomic orbitals are all under 0.002 μB.", "The dipolar part is summed over the spin density of the run without spin–orbit coupling. It leaves out each atom's field on itself, taking an atom to be all the points that lie nearest to it. With touching spheres as the atoms, it would be −0.002 meV per magnetic atom, in place of +0.000.", "In its projected form, r²SCAN sees the spin density only along the direction that is being tested, so a tilt of the spins away from that direction has no exchange field. Symmetry lets the spins cant when they lie along some of these directions. The projected form leaves out the energy of that canting, which can exceed the whole anisotropy, and reverse its sign. Second variation in the multicollinear form, which includes canting but can also give an ion a false anisotropy, above all one of spin ½, would make the whole energy along [0.56 1 −0.13] less that along [−0.07 0.48 1] +0.072 meV per magnetic atom, in place of +0.051.", "The finest k-mesh has 96 points, with a smearing of 0.05 eV. The directions are compared by their free energies at that smearing. The PAW data and the cutoff, of 561 eV, are the defaults of the DFT code.", "The remaining notes are on the crystal's structure and ground state.", "The crystal's relaxation moved far from the starting structure."]}, "run_times": {"this_property": ["r²SCAN single point (74 atoms, 12 k-points, spin-polarised): 28 s on 16 vCPUs (Intel Xeon).", "NumPy and SciPy, dipolar sum over the spin density: 56 s on 16 vCPUs (Intel Xeon).", "r²SCAN single point with force-theorem magnetic anisotropy, continued from the converged state, 3 runs (74 atoms, 12 k-points, spin-polarised): from 85 s to 5.8 min (96-point k-mesh for the non-self-consistent bands) on 16 vCPUs (Intel Xeon), summing to 12 min.", "Together these used 3.7 vCPU-hours."]}}